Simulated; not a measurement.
{"formula": "BaFe2(PO4)2", "space_group": "P1", "property": "surface energy and band edges", "of": {"face": "(1 1 0)", "terminations": ["O, with Fe at 0.37 Å beneath it as cut", "O, with Fe at 0.27 Å and O at 0.45 Å beneath it as cut"]}, "method": {"name": "r²SCAN+U (U = 2.5 eV on Fe) on a slab", "program": "dft"}, "notes": ["Those differ slightly, which adds to the error of any difference between the runs, and can by itself fail a check.", "The cut breaks 9.9 Ba–O (2.86 to 3.22 Å) and 9.9 Fe–O (2.13 to 2.17 Å) bonds per nm², for the two new faces together.", "The slab's two sides differ, so its energy and stress are their means, and any pair of numbers is in the order of the terminations.", "With a U, the d or f electrons at a face may have several states, and no other was sought.", "The slab is bare and stoichiometric. A learned potential (PET-OMat) chose its cut.", "The remaining notes are on the crystal's structure and ground state.", "In our tests on oxides, the gap in r²SCAN with a U missed measured ones by 0.5 eV on average, and was about as often too wide as too narrow.", "r²SCAN+U can choose the wrong magnetic order, or give one to a crystal that really has none.", "With a U, an order of the d orbitals can distort a crystal far more than it really does."], "caution": "Some of these results are doubtful; see the notes after them.", "structure": {"cell": {"a": 4.882, "b": 4.887, "c": 8.27, "alpha": 73.25, "beta": 73.7, "gamma": 60.16}, "sites": [["Ba", "1a", 0, 0, 0], ["Fe", "1a", 0.1728, 0.1665, 0.4898], ["Fe", "1a", 0.8265, 0.8405, 0.5106], ["P", "1a", 0.4232, 0.4301, 0.7279], ["P", "1a", 0.5822, 0.5792, 0.2728], ["O", "1a", 0.1552, 0.4438, 0.6528], ["O", "1a", 0.2579, 0.853, 0.3394], ["O", "1a", 0.3497, 0.3614, 0.9215], ["O", "1a", 0.4347, 0.7567, 0.6679], ["O", "1a", 0.5769, 0.2495, 0.3419], ["O", "1a", 0.6369, 0.6411, 0.0791], ["O", "1a", 0.7536, 0.1609, 0.665], ["O", "1a", 0.8579, 0.5733, 0.3352]], "relaxed_in": "r²SCAN+U (U = 2.5 eV on Fe)", "starting_structure": "a calculated one from the Materials Project", "slab": {"atoms": 130, "thickness_A": 20.0, "surface_cell": {"a": 9.58, "b": 9.64, "gamma": 61.3}}}, "values": {"mean_surface_energy_J_per_m2": null, "ionisation_energy_eV": null, "electron_affinity_eV": null}, "ground_state": {"method": "r²SCAN+U", "program": "dft", "energy_above_hull_meV_per_atom": 0, "magnetic_order": "antiferromagnetic"}, "notes_on_the_results": {"notes": ["As cut, the slab has an electric field inside, from a polar cut or from charge that passes between its sides, and it wasn't relaxed. Another termination of this face needn't have one. Such a field tilts a slab's levels, and makes its energy depend on its thickness. So its figures are unreliable, and none is given as a value.", "The remaining notes are on the crystal's structure and ground state.", "The crystal's relaxation began in space group R-3 with 13 atoms in the primitive cell, and didn't keep that symmetry."], "on_the_method": {"known_error": "None applies, since it gives no value."}}, "run_times": {"this_property": ["The learned potential PET-OMat, first guess at the structure, which DFT may not use (26 atoms): 15 s on 4 vCPUs (AMD EPYC).", "The learned potential PET-OMat, screening and relaxations of candidate slabs, 6 runs: from 66 s (at most 96 atoms, 1 face) to 8.2 min (at most 200 atoms, 7 faces) on 16 vCPUs (AMD EPYC), summing to 22 min.", "r²SCAN+U single point, 16 runs (spin-polarised): from 24 s (26 atoms, 54 k-points) to 17 min (130 atoms, 9 k-points, cell with vacuum) on 16 vCPUs (AMD EPYC), summing to 56 min.", "r²SCAN+U single point (78 atoms, 84 k-points, spin-polarised, cell with vacuum): 19 min on 32 vCPUs (AMD EPYC).", "r²SCAN+U relaxation in a fixed cell, 5 runs (spin-polarised): from 88 s (26 atoms, 60 k-points, 6 steps) to 3.8 min (78 atoms, 8 k-points, cell with vacuum, 6 steps) on 16 vCPUs (AMD EPYC), summing to 14 min.", "r²SCAN+U single point with band energies, 4 runs (spin-polarised): from 14 s (26 atoms, 30 k-points, bands at 1 k-point) to 5.4 min (78 atoms, 15 k-points, bands at 29 k-points, cell with vacuum) on 16 vCPUs (AMD EPYC), summing to 11 min.", "HSE06 single point (26 atoms, 16 k-points, spin-polarised): 78 s on 16 vCPUs (AMD EPYC).", "HSE06 single point, 2 runs (52 atoms, 6 k-points, spin-polarised, cell with vacuum): 77 to 82 min each on 16 vCPUs (AMD EPYC).", "r²SCAN+U single point, with its SCF unconverged (78 atoms, 15 k-points, spin-polarised, cell with vacuum): 27 min on 16 vCPUs (AMD EPYC).", "r²SCAN+U single point, with its SCF unconverged (130 atoms, 9 k-points, spin-polarised, cell with vacuum): 34 min on 32 vCPUs (AMD EPYC).", "r²SCAN+U single point, 2 runs (spin-polarised, cell with vacuum): 16 min (78 atoms, 15 k-points) and 67 min (130 atoms, 9 k-points) on 32 vCPUs.", "Together these used 150 vCPU-hours.", "These runs were for 6 cuts of its faces together."]}}